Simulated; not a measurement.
{"formula": "Y2RuSn2", "space_group": "C2/m", "property": "Mössbauer parameters", "of": {"nucleus": "119Sn"}, "method": {"name": "r²SCAN", "program": "dft", "known_error": "In our tests its isomer shifts missed 27 measured ones by 0.12 mm/s on average, and its splittings were typically a quarter off, and too large for tin(II)."}, "notes": ["The parameters are for atoms at rest. Velocities are for the γ ray of 23.87 keV. The splitting has the sign of eQVzz, for the excited level's tabulated quadrupole moment Q of −132 mb (Stone, IAEA, INDC(NDS)-0833, 2021). A site's number counts its element's sites in the structure's order.", "The isomer shift is against CaSnO₃ or SnO₂, from the density at the nucleus by a straight line that is fitted to the measured shifts of 27 sites. How well it ranks similar crystals hasn't been tested.", "Spin–orbit coupling is left out, which can move the gradients at and beside Sn. In our tests it moved some heavy elements' by next to nothing, and Bi's in Bi₂Se₃ by over half."], "caution": "The crystal's structure or ground state is in some doubt; see the notes after the results.", "structure": {"cell": {"a": 10.999, "b": 4.438, "c": 10.976, "beta": 115.44}, "sites": [["Y", "4i", 0.0007, 0, 0.1691], ["Y", "4i", 0.1861, 0, 0.6268], ["Ru", "4i", 0.2804, 0, 0.1694], ["Sn", "4i", 0.3424, 0, 0.9475], ["Sn", "4i", 0.4716, 0, 0.6175]], "relaxed_in": "r²SCAN", "starting_structure": "a calculated one from the Alexandria database"}, "values": {"sites": {"Sn1": {"isomer_shift_mm_per_s": 1.75, "quadrupole_splitting_mm_per_s": -1.59, "Vzz_1e21_V_per_m2": 17.7, "asymmetry": 0.71, "Vzz_axis": "at 76° to its shortest bond (to Ru)"}, "Sn2": {"isomer_shift_mm_per_s": 1.78, "quadrupole_splitting_mm_per_s": -1.28, "Vzz_1e21_V_per_m2": 15.2, "asymmetry": 0.34, "Vzz_axis": "towards a neighbouring Sn"}}, "mean_isomer_shift_mm_per_s": 1.77}, "ground_state": {"method": "r²SCAN", "program": "dft", "energy_above_hull_meV_per_atom": 15, "magnetic_order": "none"}, "notes_on_the_results": {"notes": ["By Löwdin's projections, Sn1's valence shell holds 1.33 s and 2.90 p electrons, of which the p orbital along the axis of Vzz holds 0.86 electrons, and the two across it 1.02 each on average; Sn2's valence shell holds 1.34 s and 3.17 p electrons, of which the p orbital along the axis of Vzz holds 0.90 electrons, and the two across it 1.14 each on average. These counts move charge from anions to cations, so they compare only between sites with like neighbours, and to about 0.03 electron. In our tests such counts followed large changes of a gradient, but not always those of about 10%. In a few test crystals an s electron was worth about +3.6 mm/s of shift, and a p electron −0.4.", "The remaining notes are on the crystal's structure and ground state.", "Learned potentials relaxed some other structures of this formula and put them higher, and DFT didn't calculate them, so one may still be lower."]}, "run_times": {"this_property": ["r²SCAN single point with electric field gradients, 2 runs (10 atoms): 21 s (960 k-points) and 36 s (1,800 k-points) on 16 vCPUs (AMD EPYC).", "r²SCAN single point (10 atoms, 450 k-points): 18 s on 16 vCPUs (AMD EPYC).", "Together these used 20 vCPU-minutes."]}}